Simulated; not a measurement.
{"formula": "BaS4O13", "space_group": "C2/c", "property": "electric field gradients and quadrupole couplings", "method": {"name": "r²SCAN", "program": "dft", "known_error": "In our tests on 74 crystals, 83 quadrupole couplings of various elements lay typically 10% from the measured ones, and within 25% four times in five, though small ones can be far off."}, "notes": ["The gradients are for atoms at rest. Vzz is the tensor's principal value of largest size. A coupling is the size of eQVzz/h, for the isotope's tabulated quadrupole moment Q (Stone, IAEA, INDC(NDS)-0833, 2021). A site's number counts its element's sites in the structure's order.", "The remaining notes are on the crystal's structure and ground state.", "The gap in r²SCAN is typically 20 to 30% too narrow, by our tests."], "caution": "Some of these results are doubtful; see the notes after them.", "values": {"sites": {"Ba": {"Vzz_1e21_V_per_m2": 4.6, "asymmetry": 0.13, "isotope": "137Ba", "quadrupole_coupling_size_MHz": 26.2, "highest_NQR_line_MHz": 13.2}, "S1": {"Vzz_1e21_V_per_m2": -7.48, "asymmetry": 0.92, "isotope": "33S", "quadrupole_coupling_size_MHz": 12.6, "highest_NQR_line_MHz": 7.1}, "S2": {"Vzz_1e21_V_per_m2": 9.85, "asymmetry": 0.01, "isotope": "33S", "quadrupole_coupling_size_MHz": 16.5, "highest_NQR_line_MHz": 8.26}, "O1": {"Vzz_1e21_V_per_m2": 17.7, "asymmetry": 0.77, "Vzz_axis": "at 27° to its shortest bond (to S)", "isotope": "17O", "quadrupole_coupling_size_MHz": 11.0, "highest_NQR_line_MHz": 3.01}, "O2": {"Vzz_1e21_V_per_m2": 12.4, "asymmetry": 0.25, "Vzz_axis": "towards a neighbouring S", "isotope": "17O", "quadrupole_coupling_size_MHz": 7.68, "highest_NQR_line_MHz": 2.28}, "O3": {"Vzz_1e21_V_per_m2": 12.9, "asymmetry": 0.45, "Vzz_axis": "towards a neighbouring S", "isotope": "17O", "quadrupole_coupling_size_MHz": 7.98, "highest_NQR_line_MHz": 2.31}, "O4": {"Vzz_1e21_V_per_m2": 15.9, "asymmetry": 0.63, "Vzz_axis": "at 18° to its shortest bond (to S)", "isotope": "17O", "quadrupole_coupling_size_MHz": 9.83, "highest_NQR_line_MHz": 2.76}, "O5": {"Vzz_1e21_V_per_m2": 12.9, "asymmetry": 0.4, "Vzz_axis": "towards a neighbouring S", "isotope": "17O", "quadrupole_coupling_size_MHz": 7.96, "highest_NQR_line_MHz": 2.32}, "O6": {"Vzz_1e21_V_per_m2": 12.9, "asymmetry": 0.45, "Vzz_axis": "towards a neighbouring S", "isotope": "17O", "quadrupole_coupling_size_MHz": 7.97, "highest_NQR_line_MHz": 2.31}, "O7": {"Vzz_1e21_V_per_m2": 12.2, "asymmetry": 0.13, "Vzz_axis": "towards a neighbouring S", "isotope": "17O", "quadrupole_coupling_size_MHz": 7.57, "highest_NQR_line_MHz": 2.26}}}, "structure": {"cell": {"a": 9.312, "b": 11.847, "c": 9.63, "beta": 98.3}, "sites": [["Ba", "4e", 0, 0.1968, 0.25], ["S", "8f", 0.0964, 0.3274, 0.8821], ["S", "8f", 0.243, 0.0446, 0.5755], ["O", "4e", 0, 0.6092, 0.25], ["O", "8f", 0.0024, 0.2603, 0.9527], ["O", "8f", 0.1292, 0.0152, 0.1293], ["O", "8f", 0.1399, 0.4313, 0.9713], ["O", "8f", 0.157, 0.3938, 0.3257], ["O", "8f", 0.2097, 0.0919, 0.4377], ["O", "8f", 0.2152, 0.2743, 0.8302]], "relaxed_in": "r²SCAN", "starting_structure": "a calculated one from the Materials Project"}, "ground_state": {"method": "r²SCAN", "program": "dft", "energy_above_hull_meV_per_atom": 0, "magnetic_order": "none"}, "notes_on_the_results": {"notes": ["By Löwdin's projections, O1's p orbital along the axis of Vzz holds 1.35 electrons, and the two across it 1.78 each on average; O3's p orbital along the axis of Vzz holds 1.44 electrons, and the two across it 1.74 each on average; O4's p orbital along the axis of Vzz holds 1.38 electrons, and the two across it 1.76 each on average. These counts move charge from anions to cations, so they compare only between sites with like neighbours, and to about 0.03 electron. In our tests such counts followed large changes of a gradient, but not always those of about 10%.", "Where the asymmetry is near 1, Vzz's sign and axis say little."]}, "run_times": {"this_property": ["r²SCAN single point with electric field gradients (36 atoms, 75 k-points): 12 s on 16 vCPUs (AMD EPYC).", "r²SCAN single point (36 atoms, 75 k-points): 14 s on 16 vCPUs (AMD EPYC).", "Together these used 6.9 vCPU-minutes."]}}